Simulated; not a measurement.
{"formula": "Ba2LaIr3O12", "space_group": "R-3m", "property": "magnetic moments under pressure", "method": {"name": "r²SCAN, from cells of slightly less and more volume with the shape and atoms relaxed, at 0 K", "program": "The DFT code (and the DFT code for the ground state's spin–orbit coupling)", "known_error": "In our tests of r²SCAN on three strongly magnetic metals, the net moment's fall with pressure was within 12% of the measured one in two of them, but three times too small in YFe₂, and in 29 crystals whose d ln m/d ln V was 1 or more, another meta-GGA found no magnetic order in half, and typically differed by a factor of two in the rest."}, "notes": ["The remaining notes are on the crystal's structure and ground state.", "The ground state's two gaps alone don't show whether spin–orbit coupling has inverted the bands.", "Without a U, r²SCAN can turn an insulating oxide or halide with moments into a metal.", "The magnetic orders were compared without spin–orbit coupling, which is strong on Ir, and can change which is lowest.", "r²SCAN can give a metal moments that are too large, or that the real one lacks, and can choose the wrong order."], "caution": "Some of these results are doubtful; see the notes after them.", "values": {"log_moment_slope_with_log_volume": null, "hydrostatic_bulk_modulus_GPa": 113}, "structure": {"cell": {"a": 7.261, "c": 16.452}, "sites": [["Ba", "6c", 0, 0, 0.3903], ["La", "3a", 0, 0, 0], ["Ir", "9d", 0.5, 0, 0.5], ["O", "18h", 0.13, 0.87, 0.1396], ["O", "18h", 0.1401, 0.8599, 0.7215]], "relaxed_in": "r²SCAN", "starting_structure": "a calculated one from the Alexandria database"}, "ground_state": {"method": "r²SCAN", "program": "The DFT code, and the DFT code for spin–orbit coupling, in r²SCAN's locally collinear form", "energy_above_hull_meV_per_atom": 42, "magnetic_order": "antiferromagnetic"}, "notes_on_the_results": {"notes": ["With 2% less and more volume (steps of 0.02 in ln V), and the shape and atoms relaxed, in the same magnetic order, the pressure changes by +2.37 and −2.14 GPa, which is a bulk modulus of 113 GPa. Each 1% of volume changes a by 0.28% and c by 0.44%.", "Spin–orbit coupling may invert the bands, and these values, which leave it out, could then be far off.", "The remaining notes are on the crystal's structure and ground state.", "The run with the coupling has a gap of 0.17 eV, and the ground state has none without it, where one under 0.05 eV counts as none.", "With spin–orbit coupling, Ir's spin density can point many ways within each atom, and r²SCAN has no unique form for that. The run with it takes the locally collinear form, which follows the spin's direction at each point. The gap and Ir's spin can depend strongly on that choice, and on the code. The projected form, which is the DFT code's default and takes only the spin along one axis, tends to give narrower gaps, and the multicollinear form wider ones. None is known to be the most accurate."]}, "run_times": {"this_property": ["r²SCAN relaxation in a fixed cell, 5 runs (36 atoms, 196 k-points, spin-polarised): from 32 s (3 steps) to 1.9 min (4 steps) on 16 vCPUs, summing to 4.8 min."]}}